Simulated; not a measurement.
{"formula": "Zn2Ga9Al", "space_group": "P4/mmm", "property": "relaxed structure and formation energy", "method": {"name": "r²SCAN", "program": "dft", "known_error": "On alloys and other crystals with few anions or none in our tests, it missed measured formation enthalpies by 0.05 eV per atom and volumes by 1.5% on average. Its competing phases and elements may have used any of our builds. Put on one zero, their energies agreed within 0.13 meV per atom in nine of ten, but about one magnetic run in fifty ended in another state."}, "notes": ["The hull is built from a list of measured and predicted phases of these elements, in the same method. Most of those were relaxed by a learned potential and then loosely by DFT, which in a few left the potential's cell as it was.", "The states at the Fermi level are averaged over about 0.1 eV.", "A label such as Ga1 counts that element's sites, in the structure's order.", "The formation energy is relative to hcp Zn, α-Ga and fcc Al.", "Our list of phases has no other structure of this formula, so none was compared."], "caution": "Some of these results are doubtful; see the notes after them.", "structure": {"cell": {"a": 5.105, "c": 8.042}, "sites": [["Zn", "2g", 0, 0, 0.3373], ["Ga", "1c", 0.5, 0.5, 0], ["Ga", "2e", 0, 0.5, 0.5], ["Ga", "2h", 0.5, 0.5, 0.3336], ["Ga", "4i", 0, 0.5, 0.168], ["Al", "1a", 0, 0, 0]], "relaxed_in": "r²SCAN", "before_relaxation": {"source": "a calculated one from the Alexandria database", "space_group": "P4/mmm", "cell": {"a": 4.783, "c": 9.575}, "sites": [["Zn", "2g", 0, 0, 0.3354], ["Ga", "1c", 0.5, 0.5, 0], ["Ga", "2e", 0, 0.5, 0.5], ["Ga", "2h", 0.5, 0.5, 0.3361], ["Ga", "4i", 0, 0.5, 0.1697], ["Al", "1a", 0, 0, 0]]}}, "values": {"formation_energy_eV_per_atom": 0.151, "energy_above_hull_meV_per_atom": 151, "cohesive_energy_eV_per_atom": 2.52, "band_gap_eV": 0.0, "states_at_fermi_level_per_eV_per_atom": 0.38, "unenhanced_sommerfeld_coefficient_mJ_per_K2_per_mol_of_atoms": 0.91, "density_g_per_cm3": 6.22, "volume_Å3_per_atom": 17.47, "magnetic_order": "none", "dimensions_of_bonding": 3, "is_polar": false, "nearest_neighbours_Å": {"Zn–Zn": 2.62, "Ga–Ga": 2.67, "Zn–Al": 2.71}, "neighbours": {"Zn": "1 Zn at 2.62 Å, 1 Al at 2.71 Å and 8 Ga (4 at 2.87 and 4 at 2.89 Å)", "Ga1": "10 Ga (2 at 2.68 and 8 at 2.89 Å)", "Ga2": "6 Ga (2 at 2.67 and 4 at 2.88 Å) and 4 Zn at 2.87 Å", "Ga3": "10 Ga (2 at 2.68 and 8 at 2.88 Å)", "Ga4": "6 Ga at 2.67 to 2.89 Å, 2 Al at 2.89 Å and 2 Zn at 2.89 Å", "Al": "2 Zn at 2.71 Å and 8 Ga at 2.89 Å"}, "lowest_mixture_of_other_formulas": [{"formula": "Ga", "share_of_atoms": 0.75}, {"formula": "Zn", "share_of_atoms": 0.167}, {"formula": "Al", "share_of_atoms": 0.083}], "energy_above_that_mixture_meV_per_atom": 151}, "notes_on_the_results": {"notes": ["DFT reaches this structure both by itself and after a learned potential has taken the relaxation's first steps. No distortion of lower symmetry was looked for, except any that an order of spins or orbitals brings, so the crystal may be unstable against one.", "The crystal's relaxation moved far from the starting structure.", "No moments survive from a start with parallel spins."]}, "run_times": {"relaxation_and_ground_state": ["The learned potential PET-MAD, first guess at the structure, which DFT may not use (12 atoms): 11 s on 4 vCPUs (AMD EPYC).", "r²SCAN single point, 5 runs (12 atoms): from 7 s (150 k-points, light settings) to 21 s (75 k-points, spin-polarised) on 4 vCPUs (Intel Xeon), summing to 74 s.", "r²SCAN relaxation (12 atoms, 192 k-points, 8 steps): 13 s on 16 vCPUs (Intel Xeon).", "r²SCAN relaxation, 2 runs (12 atoms, 64 k-points): 9 s (2 steps) and 22 s (13 steps) on 4 vCPUs (Intel Xeon).", "r²SCAN single point with band energies (12 atoms, 216 k-points, bands at 123 k-points): 17 s on 16 vCPUs (Intel Xeon).", "Together these used 16 vCPU-minutes."]}}